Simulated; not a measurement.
{"formula": "CsMnTe2", "space_group": "C2/m", "property": "magnetic ground state among collinear orders", "method": {"name": "r²SCAN+rVV10", "program": "dft", "known_error": "On insulators without a U in our tests, it told rightly whether a magnet has a net moment or is an antiferromagnet in 124 of 135, missed measured ordered moments by 0.4 μB on average, and gave an order to 9 of 22 that really have none. Its competing phases and elements may have used any of our builds. Put on one zero, their energies agreed within 0.13 meV per atom in nine of ten, but about one magnetic run in fifty ended in another state."}, "notes": ["The moments are spins alone, and a site's is that within a sphere whose radius is about 0.4 of its atom's shortest bond.", "A label such as Te1 counts that element's sites, in the structure's order.", "The values with spin–orbit coupling rest on a further run, with no atom moved and the spins started along c. All the others leave it out."], "caution": "Some of these results are doubtful; see the notes after them.", "structure": {"cell": {"a": 20.655, "b": 3.93, "c": 7.182, "beta": 109.32}, "sites": [["Cs", "4i", 0.0841, 0, 0.3357], ["Mn", "4i", 0.1789, 0, 0.8822], ["Te", "4i", 0.2638, 0, 0.2728], ["Te", "4i", 0.4136, 0, 0.1362]], "relaxed_in": "r²SCAN+rVV10", "starting_structure": "a calculated one from the Alexandria database"}, "values": {"magnetic_order": "antiferromagnetic", "kind_of_order_is_decided_in_this_method": true, "net_moment_μB_per_formula_unit": 0.0, "site_moments_μB": {"Mn": [3.93, -3.93], "Te1": [0.12, -0.12], "Te2": [0.1, -0.1]}, "with_spin_orbit": {"sizes_of_spin_moments_μB": {"Mn": 3.93}}, "without_it_on_the_same_k_points": {"sizes_of_spin_moments_μB": {"Mn": 3.93}}, "list_of_orders": [{"order": "the ground state's order (spins opposed in all of the Mn–Mn pairs at 3.65 Å, none at 7.02 Å and all at 7.58 Å)", "energy_meV_per_magnetic_atom": -23}, {"order": "spins opposed in half of the Mn–Mn pairs at 3.65 Å, all at 7.02 Å and none at 7.58 Å", "energy_meV_per_magnetic_atom": -22}, {"order": "spins opposed in all of the Mn–Mn pairs at 3.65 Å, none at 7.02 Å and none at 7.58 Å", "energy_meV_per_magnetic_atom": -18.4}, {"order": "spins opposed in half of the Mn–Mn pairs at 3.65 Å, all at 7.02 Å and all at 7.58 Å", "energy_meV_per_magnetic_atom": -17.2}, {"order": "parallel spins", "energy_meV_per_magnetic_atom": 0}]}, "ground_state": {"method": "r²SCAN+rVV10", "program": "dft", "energy_above_hull_meV_per_atom": 51}, "notes_on_the_results": {"notes": ["By their coarse meshes of k-points, the list's energies can be several meV off.", "The crystal's relaxation began in space group P-1 with 8 atoms in the primitive cell, and ended within 0.03 Å of the higher symmetry of space group C2/m.", "Learned potentials relaxed some other structures of this formula and put them higher, and DFT didn't calculate them, so one may still be lower.", "Spins are opposed in all of the Mn–Mn pairs at 3.47 Å and in none at 3.93 Å. The spins form alternating (100) layers, 2.8 to 7.0 Å apart.", "This is the lowest state found from 13 collinear starts. The list's distances and energies, per Mn, are from rougher runs with fewer k-points, on the structure relaxed from parallel spins. With the two compared states relaxed and with the full k-points, this state lies 48 meV per Mn below parallel spins. The list leaves out further states, from −14.0 up.", "This order ends lower than in the list, after a relaxation that strains the crystal by up to 2.4% and shifts atoms by up to 0.08 Å.", "Calculated moments can open a gap as narrow as this crystal's in one that is really a metal, as r²SCAN's do in TaSe₂, though a real gap may also be wider."]}}